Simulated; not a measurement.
{"material": "amorphous Ag₁₁Ge₆Te₈₃", "family": "selector and phase-change alloys", "design": {"base": "Te", "second": "Ge", "second_percent": 6, "third": "Ag", "third_percent": 11, "fourth": null, "fourth_percent": 0}, "nominal_atomic_percent": {"Ag": 11.0, "Ge": 6.0, "Te": 83.0}, "method": "One cell of this glass, which learned potentials quenched from the melt and DFT then relaxed. One cell's values scatter about the glass's. The melts were cooled under a load, which was chosen to bring six trial glasses near their measured densities. So fast a quench leaves more disorder than a real glass has, and the composition may really crystallise or unmix. VASP then calculated the cells in r²SCAN+rVV10 at one k-point, without spin. A cell counts as relaxed if no force is over 0.15 eV/Å. A learned potential proposes how the ions follow a strain or a field, and directions in which it slides are pinned. That can leave one cell's modulus a fifth too high. The moduli are Voigt's averages, an upper bound. Neighbours are counted within 0.4 Å of the sum of their covalent radii but not across four-membered rings, and their means are over the atoms. The mean bond length averages each kind of bond's median. The formation energy is from the elements' crystals and molecules, whose runs had their own cutoff and k-meshes, with no correction. The electrons' responses are plain r²SCAN's. The spectrum is of independent electrons on a finer mesh, with the empty bands raised by HSE06's shift. Tauc's line is fitted where α is 100,000 to 400,000 per cm. The index is at 1550 nm, from that spectrum alone. The index leaves out the defects' absorption, below the Tauc gap or under 0.25 eV in r²SCAN. A nearly gapless cell's index can be a fifth from the others'.", "check_against_measurements": {"summary": "Against measurements on chalcogenide films and glasses, this method's mean error, and its root-mean-square error in a change, were: density 3% low and 4% (32 cases, and 1 with no value); Young's modulus 14% low and 20% (32 cases); index 7% high and 11% (18 cases); dielectric constant κ 4% high and 24% (8 cases, and 2 with no value); Tauc gap 22% low and 29% (27 cases). Over amorphous materials of all sorts, they were 1% high and 2% for 50 bond lengths, and 1% high and 13% for 53 coordination numbers. Between like materials the Tauc gap did no better than predicting no change. There were too few cases to judge dielectric constant κ. No formation energy or thermal conductivity was compared.", "properties": {"density": {"bar": "met", "least_change_taken_as_resolved": "10%"}, "Young's modulus": {"bar": "missed, with an error in a change of 20%, against a bar of 13% and 44% for predicting no change", "least_change_taken_as_resolved": "22%"}, "refractive index": {"bar": "missed, with an error in a change of 11%, against a bar of 3.5% and 22% for predicting no change", "least_change_taken_as_resolved": "13%"}, "mean bond length": {"bar": "missed, with an error in a change of 2.7% among films, against a bar of 2% and 22% for predicting no change", "least_change_taken_as_resolved": "4%"}, "mean coordination number": {"bar": "missed, with an error in a change of 13% (15% among films), against a bar of 10% and 69% for predicting no change", "least_change_taken_as_resolved": "17%"}}, "failed": {"Tauc gap, between like materials": "an error in a change of 29%, against a bar of 9% and 24% for predicting no change"}}, "atoms_in_the_cell": {"Ag": 12, "Ge": 6, "Te": 86}, "density_g_per_cm3": 6.16, "youngs_modulus_gpa": 24.534, "mean_coordination": 3.038, "mean_bond_length_angstrom": 2.845, "formation_energy_ev_per_atom": 0.082, "refractive_index": 4.988, "bulk_modulus_gpa": 21.423, "shear_modulus_gpa": 9.37, "hse06_gap_between_levels_at_gamma_ev": 0.305, "failures": ["It gave no response to a field. Its gap in r²SCAN is under 0.25 eV, which is too narrow for a finite field."], "structure_from_the_learned_potential": {"cubic_cell_side_angstrom": 14.814, "positions_angstrom": {"Ag": [[9.076, 9.954, 8.019], [13.422, 5.336, 6.077], [2.593, 11.804, 1.336], [8.211, 9.476, 1.971], [2.342, 0.998, 3.973], [3.227, 12.5, 6.971], [6.414, 12.546, 13.485], [12.715, 0.142, 6.86], [12.895, 2.209, 11.646], [3.104, 6.834, 0.291], [0.62, 11.415, 10.551], [14.805, 5.242, 12.487]], "Ge": [[13.306, 14.769, 1.112], [9.797, 12.212, 11.922], [0.526, 10.832, 4.173], [5.89, 0.691, 5.89], [1.173, 5.103, 3.61], [9.831, 4.387, 3.996]], "Te": [[6.45, 13.232, 4.672], [8.53, 13.18, 2.137], [6.505, 7.587, 13.036], [3.364, 0.495, 6.414], [5.417, 10.136, 7.628], [12.284, 5.155, 3.548], [8.844, 2.822, 2.12], [0.536, 11.947, 7.808], [6.723, 2.783, 4.512], [4.377, 2.635, 2.919], [3.067, 11.515, 4.382], [0.395, 14.721, 8.372], [10.493, 3.732, 8.948], [13.121, 12.465, 11.763], [1.329, 14.227, 2.046], [0.612, 7.666, 2.499], [9.771, 10.895, 5.494], [8.426, 6.622, 4.09], [1.087, 6.062, 7.196], [10.213, 12.312, 14.716], [4.27, 12.885, 9.532], [7.081, 9.786, 4.527], [3.534, 13.061, 13.523], [6.468, 3.872, 14.578], [4.749, 0.823, 9.654], [4.706, 5.433, 13.025], [7.132, 0.886, 8.178], [4.956, 14.776, 1.867], [7.929, 6.913, 10.243], [5.39, 1.779, 13.045], [14.37, 5.742, 9.614], [2.048, 14.03, 11.018], [9.17, 4.448, 12.873], [6.452, 11.375, 1.135], [2.224, 3.442, 7.07], [7.293, 4.212, 10.175], [3.765, 7.22, 9.956], [5.065, 6.248, 2.483], [10.712, 14.167, 8.682], [11.38, 6.738, 7.781], [10.825, 3.358, 0.142], [0.395, 1.062, 12.924], [10.955, 7.918, 4.366], [2.737, 0.862, 0.053], [14.153, 3.83, 0.375], [13.909, 12.764, 5.201], [11.061, 11.497, 9.548], [7.09, 10.13, 9.972], [2.873, 9.638, 8.832], [8.503, 7.111, 7.493], [4.344, 8.845, 3.671], [8.337, 1.072, 11.757], [7.113, 0.256, 0.074], [1.941, 3.341, 11.933], [10.525, 6.887, 0.261], [12.777, 9.286, 7.525], [11.341, 8.716, 11.241], [11.72, 4.693, 11.429], [12.782, 2.921, 7.472], [1.406, 10.098, 12.875], [3.623, 5.083, 4.652], [9.529, 2.743, 6.019], [13.406, 6.867, 14.316], [8.454, 13.097, 6.698], [0.395, 2.755, 4.884], [14.348, 8.674, 9.741], [5.368, 4.202, 8.083], [14.448, 13.124, 14.126], [10.84, 0.266, 14.631], [7.549, 7.011, 0.764], [14.508, 8.486, 5.084], [11.138, 0.483, 4.505], [5.307, 6.943, 7.482], [9.003, 9.677, 12.527], [12.978, 9.518, 13.347], [1.893, 7.406, 12.484], [1.941, 4.326, 1.162], [12.216, 13.061, 2.905], [4.103, 9.534, 0.764], [4.222, 10.401, 12.633], [14.742, 2.77, 9.597], [0.044, 10.425, 1.644], [10.961, 9.167, 1.81], [11.034, 0.159, 11.564], [7.469, 13.174, 11.051], [12.93, 2.403, 2.689]]}}, "structure_relaxed_by_dft": {"cubic_cell_side_angstrom": 15.073, "positions_angstrom": {"Ag": [[9.419, 10.135, 8.239], [13.657, 4.909, 6.106], [2.708, 12.114, 1.491], [8.348, 10.12, 2.035], [2.467, 1.007, 3.958], [3.385, 12.613, 7.12], [6.474, 12.954, 13.637], [12.856, 0.109, 6.953], [13.092, 2.194, 12.031], [3.024, 7.018, 0.71], [0.625, 11.627, 10.725], [0.305, 5.388, 13.228]], "Ge": [[13.412, 14.981, 1.141], [10.075, 12.282, 11.954], [0.45, 11.057, 4.178], [5.845, 0.696, 6.007], [0.984, 5.201, 3.78], [9.835, 4.388, 4.061]], "Te": [[6.618, 13.648, 4.586], [8.806, 13.116, 1.968], [6.637, 8.065, 13.241], [3.298, 0.352, 6.461], [5.408, 10.48, 7.566], [12.333, 5.09, 3.638], [8.782, 2.842, 2.158], [0.694, 12.033, 7.893], [6.62, 2.813, 4.582], [4.382, 2.75, 2.895], [3.004, 11.792, 4.429], [0.172, 14.674, 8.424], [10.731, 3.668, 9.256], [13.365, 12.626, 12.037], [1.399, 14.494, 2.014], [0.75, 7.973, 2.227], [9.757, 11.083, 5.663], [8.506, 6.674, 4.28], [0.957, 5.862, 7.401], [10.472, 12.306, 14.817], [4.372, 13.131, 9.775], [7.173, 9.909, 4.658], [3.567, 13.276, 13.87], [6.345, 4.411, 14.871], [4.817, 0.831, 9.882], [4.561, 6.096, 13.476], [7.091, 1.087, 8.339], [5.22, 0.206, 1.766], [8.396, 6.822, 10.624], [5.573, 2.202, 13.265], [14.837, 5.493, 9.946], [2.199, 14.175, 11.32], [9.453, 4.615, 13.257], [6.374, 11.802, 1.089], [2.227, 3.254, 7.124], [7.174, 4.322, 10.393], [4.183, 7.34, 9.868], [5.038, 6.452, 2.738], [10.795, 14.421, 8.865], [11.961, 6.761, 7.711], [10.89, 3.23, 0.221], [0.395, 0.922, 13.279], [10.991, 7.948, 4.525], [2.749, 0.9, 0.044], [14.264, 3.847, 0.479], [14.119, 13.185, 4.989], [11.44, 11.76, 9.524], [7.344, 10.413, 10.104], [3.166, 9.871, 9.16], [9.153, 7.335, 7.981], [4.374, 9.081, 3.762], [8.612, 1.015, 11.927], [7.256, 0.534, 14.761], [1.943, 3.327, 12.369], [10.437, 7.126, 0.221], [13.233, 9.291, 7.432], [12.157, 8.86, 11.056], [11.882, 4.686, 11.72], [13.049, 2.787, 7.95], [1.362, 10.212, 13.148], [3.538, 5.207, 4.773], [9.642, 2.741, 6.17], [13.455, 6.944, 14.624], [8.371, 13.231, 6.759], [0.42, 2.684, 4.962], [14.83, 8.631, 9.845], [6.048, 4.461, 7.854], [14.672, 13.323, 14.404], [10.994, 0.07, 14.846], [7.567, 7.622, 0.749], [14.98, 8.617, 5.121], [11.115, 0.689, 4.835], [5.761, 7.256, 7.526], [9.294, 9.694, 12.27], [13.223, 9.535, 13.572], [1.56, 7.661, 12.092], [1.793, 4.438, 1.266], [12.309, 13.215, 2.892], [4.097, 9.812, 0.909], [4.15, 10.603, 12.963], [0.052, 2.669, 10.124], [0.034, 10.625, 1.567], [11.01, 9.251, 1.994], [11.279, 0.044, 11.715], [7.635, 13.25, 11.148], [13.044, 2.392, 2.775]]}}, "run_times": ["melt and quench on the learned potential PET-MAD-S 1.6 (with VASP's single points, to correct its pressure), 6 runs (97 to 104 atoms): 3,637 to 4,721 s each on 4 vCPUs (Intel Xeon).", "r²SCAN+rVV10 relaxation in VASP, 6 runs (97 to 104 atoms): 963 to 2,009 s each on 16 vCPUs (AMD EPYC, Intel Xeon).", "a step, with no result, 4 runs: 76 to 160 s each on 16 vCPUs (AMD EPYC, Intel Xeon).", "r²SCAN+rVV10 elastic constants in VASP, 6 runs (97 to 104 atoms): 1,169 to 1,635 s each on 16 vCPUs (AMD EPYC, Intel Xeon).", "HSE06 levels in VASP, 4 runs (97 to 104 atoms): 201 to 278 s each on 16 vCPUs (AMD EPYC, Intel Xeon).", "r²SCAN optical spectrum in VASP, 4 runs (97 to 104 atoms): 407 to 927 s each on 16 vCPUs (AMD EPYC, Intel Xeon)."]}